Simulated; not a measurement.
{"title": "Selective deposition: a molecule's loss from a full layer of tBuCOOH [pivalic acid] on amorphous HfO₂ with 6.7 OH per nm², by H₂O [water]", "notation": "A star marks what is bound to the surface. Where an atom or a bond is called the face's, it may be the layer's.", "scope": "Only a few sorts of loss were searched, and “the by-product” is whatever leaves the layer. No other isomer of what leaves was searched.", "series": [{"series": "Selective deposition: a molecule's loss from a layer of tBuCOOH [pivalic acid] on each surface, by H₂O [water]", "what_changes": "the surface"}, {"series": "Selective deposition: a molecule's loss from a layer of each inhibitor on amorphous HfO₂ with 6.7 OH per nm², by H₂O [water]", "what_changes": "the inhibitor"}, {"series": "Selective deposition: a molecule's loss from a layer of tBuCOOH [pivalic acid] on amorphous HfO₂ with 6.7 OH per nm², by each co-reactant", "what_changes": "the co-reactant"}], "method": {"slab": "The slab was cut from a glass that the learned potential PET-MAD-S 1.6 quenched from the melt, and that r²SCAN+rVV10 relaxed to zero stress. Its lower part is held, and carries three split water molecules. That potential placed the water, and annealed the slab, and r²SCAN+rVV10 then chose among several forms. It carries a layer of C₅H₉O₂ from tBuCOOH, held by O–Hf and C–Hf bonds, in place of some of the face's OH (tBuCOOH + OH* → C₅H₉O₂* + H₂O), with 4 in the cell, or 3.3 per nm². Learned potentials proposed that packing, and it's full by our own criterion. For each sort of loss up to three molecules were tried, from the half that the potential finds better held (or the nearest pairs, for a disulfide), and the easiest is given. A weaker one may go sooner, and the last ones later. For this record DFT relaxed all but the 49 held atoms of the slab's 161 (Hf₂₈C₂₀H₄₆O₆₇), in a periodic cell of 11.05 by 10.82 Å at 92° (1.19 nm²) that is 32.5 Å high.", "dft": "Plane-wave PAW DFT, with a cutoff of 540 eV (around which the plane waves fade out), the Γ point alone, Gaussian smearing of 0.01 eV and a dipole correction. Each gas is one molecule in a box, at the same cutoff. Structures were converged on r²SCAN+rVV10's own forces, to 0.03 eV/Å unless a doubt says otherwise, by our optimiser, in which a learned potential only chooses the next point. Each energy is then a single point with a search for lower electronic states, magnetic ones included. The values in HSE06-D3(BJ), optB88-vdW, rev-vdW-DF2 and ωB97M-V are such single points on r²SCAN+rVV10's structures, and not those methods' own minima or saddles.", "search_for_poses": "The bound state is the lowest unreacted one that the searches for reactions met, so only places near the reacting sites were tried.", "search_for_reactions": "The sorts of reaction were chosen by rule, from the molecule's groups and the face's sites. Each was searched with the potential PET-MAD (PET-MAD-S 1.6, learned from r²SCAN without spin), with D3(BJ) added, from many docked starts at a few sites of each kind, by climbing from half-made bonds and by driving them. DFT followed the likeliest paths of the likeliest sorts, going by their tops and by how firmly their products are held. A product is its own path's, and a lower one may lie at another site. A saddle has a negative curvature in DFT, and was followed down on both sides. No barrier was searched for between the gas, the bound state and a path's own start. A lower path, or another reaction altogether, may exist.", "warnings": "The optimiser's points go through the program's interface for dynamics, which can warn of a trajectory's energy whenever the search jumps to an unrelated structure. A real change of electronic state at a given structure shows against its single point, and is then listed as a doubt.", "states": "All of these are r²SCAN+rVV10's, unless a key names another method. An atom's number is its place in the cell, and a bonded neighbour is any atom within about 1.3 times the sum of the covalent radii, which at a saddle can be a mere contact. Energies count from the surface before the step, with any arriving gas far away. An imaginary wavenumber is from DFT's curvature along a direction that the optimiser's model gave, so its size is a lower limit. A slab's gap and edges are those of the whole thin slab at its k-points, surface states and underside included, so they aren't the material's own. Where a molecule has no bound empty level, its LUMO is a state of its box. The dipole is the whole cell's, and is positive where its positive end is on top. Lists of vibrations hold the other atoms still, and so can give a smaller imaginary one. Positions are those of the molecule and the atoms that hold it, with the vacuum along +z."}, "known_errors": ["This method's transition states missed our check against measurements: r²SCAN+rVV10 put 18 of 19, mostly of small molecules on silicon and metals, lower against the gas than experiments do, and was off by 0.38 eV on average (76% of their mean size, or 3.7 decades in a rate at 250 °C), and rev-vdW-DF2 by 0.30 eV (59%). A second check judged r²SCAN+rVV10's mean errors by pass marks that we fixed beforehand. Its measurements are mostly of small molecules, and its desorptions mostly of weakly bound ones, near 200 K. The 55 free-energy barriers to desorption from metals were 22% off, mostly too high, which passes, but is no better than guessing one value for all (rev-vdW-DF2 was 30% off, mostly too low, and misses). Without Au and Ag r²SCAN+rVV10's error is 32%, which would miss. The 31 on bare oxides and graphite were 18% off, which passes (rev-vdW-DF2 was 29% off, and misses). The 20 prefactors of desorption were 1.5 decades off, mostly too high, which only just passes, but is no better than guessing one value for all. The 16 free-energy barriers to a first reaction on metals were 26% off, mostly too low, which misses (rev-vdW-DF2 was 26% off, mostly too low, and misses). The 14 free-energy barriers to a layer's decomposition on metals were 51% off, mostly too high, which misses, and is no better than guessing one value for all (rev-vdW-DF2 was 50% off, and misses). The worst was four times too high, in a perfect layer that left its fragments no free site, and 3 more layers gave no value. The 10 chances that a precursor reacts at a collision were 4.2 decades off, too high in 8, which misses, and is no better than guessing one value for all (rev-vdW-DF2 was 4.0 decades off, too high in 8, and misses). About half of those references are our estimates from the dose that saturates a face, whereas the calculation is for its best site. The 12 chances that H₂ or CH₄ reacts at a collision with a metal were 1.6 decades off, too high in 12, which passes (rev-vdW-DF2 was 1.0 decades off, too high in 10, and passes). The 43 full layers' densities were 27% off, which misses. On metals the outcome was right for 42 of 43 molecules that react on heating, and 18 of 27 that leave whole, which misses. Another 5 of its slowest cases hadn't ended. No rate was checked for a precursor of Mo, Ru or Hf, on a native oxide, or for any precursor on a layer.", "Outside the rates, energies are electronic ones, extrapolated to no smearing, with no zero-point, thermal or entropy terms and no spin–orbit coupling. They hold for this slab and coverage, and the slab's size wasn't varied for this case.", "The layer is one small, perfect patch, and its neighbours' rearranging adds noise to every energy. A molecule beside a gap, a step or an earlier loss may go much sooner. One that has made further bonds to the face or to its neighbours, which this layer leaves out, may go much later.", "These are calculated steps on ideal slabs, and no forecast of whether or where a film grows, even where the methods agree. A rule that we built on such steps called 22 of 50 published cases of selective deposition rightly (44%), where always saying “no selectivity” gets 25."], "doubts": ["This is one patch of 1.2 nm² of one glass, whose sites differ from each other and from other patches'.", "Some of these results are doubtful; see the notes after them."], "binding": {"value": {"quantity": "adsorption energy, which is negative where it binds. With its sign turned it's the barrier to desorption, if none lies in the way of adsorption", "eV": {"r²SCAN+rVV10": -0.97, "HSE06-D3(BJ)": -0.85, "optB88-vdW": -0.86, "rev-vdW-DF2": -0.8, "ωB97M-V": -0.93}, "agreement": "The slab's 5 methods with dispersion agree on the sign, and span 0.17 eV, or 18% of r²SCAN+rVV10's value."}, "held_by": "1 bond between its O and the face's Hf and 1 hydrogen bond between its H and the face's O", "shortest_distances_Å": {"its O to the face's Hf": 2.3, "its H to the face's O": 1.64}, "its_most_stretched_bond": "O–H, by 4%", "states": {"the surface alone": {"bonded_neighbours_Å": {"O58": "Hf74 2.04, Hf64 2.09, Hf47 2.16", "Hf73": "O59 2.00, O63 2.02, O76 2.06, O66 2.20, O135 2.26, O136 2.32, O67 2.39, C134 2.67"}, "bader_charges_e": {"O58": -1.35, "Hf73": 2.71}, "gap_eV": {"r²SCAN+rVV10": 4.28, "HSE06-D3(BJ)": 5.34}, "band_edges_from_the_vacuum_eV": {"r²SCAN+rVV10": {"highest_filled": -5.21, "lowest_empty": -0.93}, "HSE06-D3(BJ)": {"highest_filled": -5.86, "lowest_empty": -0.52}}, "dipole_e_Å": 0.87}, "the free molecule": {"bonded_neighbours_Å": {"O162": "H163 0.96, H164 0.96", "H164": "O162 0.96"}, "bader_charges_e": {"O162": -1.13, "H164": 0.57}, "homo_lumo_gap_eV": {"r²SCAN+rVV10": 7.22, "HSE06-D3(BJ)": 7.97}}, "the bound molecule": {"bonded_neighbours_Å": {"O58": "Hf64 2.09, Hf74 2.18, Hf47 2.21", "Hf73": "O59 2.02, O76 2.05, O63 2.06, O135 2.12, O66 2.21, O162 2.30, O67 2.34", "O162": "H163 0.97, H164 1.00, Hf73 2.30", "H164": "O162 1.00"}, "bader_charges_e": {"O58": -1.37, "Hf73": 2.73, "O162": -1.27, "H164": 0.64, "sum over the atoms from the gas": 0.0}, "gap_eV": {"r²SCAN+rVV10": 4.17, "HSE06-D3(BJ)": 5.3}, "dipole_e_Å": 0.87}}, "vibrations": {"method": "r²SCAN+rVV10, harmonic, with imaginary wavenumbers written as negative", "moving_atoms": "H2O2", "zero_point_energy_less_the_reactants_eV": 0.1, "wavenumbers_per_cm": [3702, 3022, 1565, 890, 665, 546, 480, 425, 380, 304, 233, 201]}, "positions_Å": "Hf47 4.85 11.14 12.71; O58 4.09 11.05 14.78; O59 6.65 10.45 13.56; O63 8.54 12.54 14.25; Hf64 2.23 10.08 14.75; O66 6.21 12.67 15.06; O67 7.93 8.70 14.87; Hf73 7.63 10.99 15.24; Hf74 4.51 12.79 16.03; O76 9.62 10.51 15.33; O135 7.78 11.59 17.27; O162 5.85 9.94 16.27; H163 5.91 9.00 16.51; H164 5.06 10.09 15.68"}, "reactions": [{"sort": "the group's replacement by the co-reactant", "equation": "C₅H₉O₂* + H₂O → tBuCOOH + OH*", "reacting_bonds": {"where_the_path's_search_began": "at a Hf atom bonded to one C and seven O, with its proton passed on by an OH bonded to two Hf, for the first molecule that was tried", "bonds_to_form": ["H93–O104", "H163–O92", "O162–Hf55"], "bonds_to_break": ["O162–H163", "O92–H93"], "bonds_free_to_break_or_stay": ["C102–Hf55", "O103–Hf55", "O104–Hf55"]}, "outcome": "One saddle was found on the path.", "doubts": ["Some of these results are doubtful; see the notes after them."], "values": [{"quantity": "barrier, from the bound molecule to the highest saddle", "eV": {"r²SCAN+rVV10": 1.12, "HSE06-D3(BJ)": 1.1, "optB88-vdW": 1.08, "rev-vdW-DF2": 1.01, "ωB97M-V": 1.35}, "agreement": "The slab's 5 methods with dispersion span 0.34 eV, or 30% of r²SCAN+rVV10's value."}, {"quantity": "energy of the highest saddle, from the reactants apart", "eV": {"r²SCAN+rVV10": 0.16, "HSE06-D3(BJ)": 0.26, "optB88-vdW": 0.22, "rev-vdW-DF2": 0.21, "ωB97M-V": 0.43}, "agreement": "The slab's 5 methods with dispersion agree on the sign, and span 0.27 eV, or 169% of r²SCAN+rVV10's value."}, {"quantity": "reaction energy with all the products on the surface, from the reactants apart", "eV": {"r²SCAN+rVV10": -0.2, "HSE06-D3(BJ)": -0.06, "optB88-vdW": -0.15, "rev-vdW-DF2": -0.11, "ωB97M-V": -0.11}, "agreement": "The slab's 5 methods with dispersion agree on the sign, and span 0.14 eV, or 70% of r²SCAN+rVV10's value."}, {"quantity": "reaction energy with the by-product in the gas, from the reactants apart", "eV": {"r²SCAN+rVV10": 0.86, "HSE06-D3(BJ)": 0.83, "optB88-vdW": 0.95, "rev-vdW-DF2": 0.77, "ωB97M-V": 0.94}, "agreement": "The slab's 5 methods with dispersion agree on the sign, and span 0.18 eV, or 21% of r²SCAN+rVV10's value."}, {"quantity": "desorption energy of the by-product, which includes the surface's relaxation afterwards, with no barrier searched for", "eV": {"r²SCAN+rVV10": 1.05, "HSE06-D3(BJ)": 0.89, "optB88-vdW": 1.1, "rev-vdW-DF2": 0.87, "ωB97M-V": 1.05}, "agreement": "The slab's 5 methods with dispersion agree on the sign, and span 0.23 eV, or 22% of r²SCAN+rVV10's value."}], "states": [{"state": "the path's start", "is": "a minimum", "energy_eV": -0.48, "lengths_Å": {"H93–O104": 1.59, "H163–O92": 2.26, "O162–Hf55": 2.33, "O162–H163": 0.97, "O92–H93": 1.01, "C102–Hf55": 3.16, "O103–Hf55": 2.15, "O104–Hf55": 3.53}}, {"state": "the saddle", "is": "a saddle", "energy_eV": 0.16, "lengths_Å": {"H93–O104": 1.42, "H163–O92": 1.13, "O162–Hf55": 2.13, "O162–H163": 1.32, "O92–H93": 1.06, "C102–Hf55": 3.2, "O103–Hf55": 2.17, "O104–Hf55": 3.57}, "angles_deg": {"O92–H93–O104": 163, "Hf55–O104–H93": 47, "O162–H163–O92": 145, "H93–O92–H163": 103, "H163–O162–Hf55": 80, "C102–Hf55–O162": 69, "O103–Hf55–O162": 77, "O104–Hf55–O162": 69}, "imaginary_wavenumber_per_cm": 614, "bonded_neighbours_Å": {"Hf55": "O80 1.99, O70 2.10, O72 2.10, O162 2.13, O103 2.17, O94 2.21, O92 2.37, H163 2.29", "O92": "H93 1.06, H163 1.13, Hf82 2.16, Hf55 2.37", "H93": "O92 1.06", "C102": "O104 1.25, O103 1.28, C99 1.53", "O103": "C102 1.28, Hf55 2.17", "O104": "C102 1.25", "O162": "H164 0.96, Hf55 2.13", "H163": "O92 1.13, Hf55 2.29"}, "bader_charges_e": {"Hf55": 2.73, "O92": -1.34, "H93": 0.66, "C102": 1.68, "O103": -1.29, "O104": -1.25, "O162": -1.27, "H163": 0.64}, "gap_eV": {"r²SCAN+rVV10": 4.38, "HSE06-D3(BJ)": 5.53}, "dipole_e_Å": 0.6}, {"state": "the path's end", "is": "a minimum", "energy_eV": -0.2, "lengths_Å": {"H93–O104": 1.01, "H163–O92": 0.97, "O162–Hf55": 2.01, "O162–H163": 2.59, "O92–H93": 1.63, "C102–Hf55": 3.23, "O103–Hf55": 2.29, "O104–Hf55": 3.58}, "bonded_neighbours_Å": {"Hf55": "O162 2.01, O80 2.05, O72 2.11, O70 2.14, O94 2.23, O92 2.25, O103 2.29", "O92": "H163 0.97, Hf82 2.16, Hf55 2.25", "H93": "O104 1.01", "C102": "O103 1.23, O104 1.31, C99 1.51", "O103": "C102 1.23, Hf55 2.29", "O104": "H93 1.01, C102 1.31", "O162": "H164 0.96, Hf55 2.01", "H163": "O92 0.97"}, "bader_charges_e": {"Hf55": 2.75, "O92": -1.31, "H93": 0.65, "C102": 1.65, "O103": -1.27, "O104": -1.22, "O162": -1.26, "H163": 0.61}, "gap_eV": {"r²SCAN+rVV10": 4.01, "HSE06-D3(BJ)": 5.15}, "dipole_e_Å": 0.96}, {"state": "the surface after the step", "is": "a minimum", "lengths_Å": {"H163–O92": 0.96, "O162–Hf55": 1.97, "O162–H163": 2.86}, "bonded_neighbours_Å": {"Hf55": "O162 1.97, O80 2.06, O70 2.11, O72 2.11, O94 2.14, O92 2.16", "O92": "H163 0.96, Hf82 2.10, Hf55 2.16", "O162": "H164 0.96, Hf55 1.97", "H163": "O92 0.96"}, "bader_charges_e": {"Hf55": 2.75, "O92": -1.3, "O162": -1.25, "H163": 0.6}, "gap_eV": {"r²SCAN+rVV10": 4.06, "HSE06-D3(BJ)": 5.2}, "band_edges_from_the_vacuum_eV": {"r²SCAN+rVV10": {"highest_filled": -5.36, "lowest_empty": -1.3}, "HSE06-D3(BJ)": {"highest_filled": -6.03, "lowest_empty": -0.83}}, "dipole_e_Å": 0.73, "other_bonds_since_the_reactants": "Hf74–O94 parted"}, {"state": "the leaving gas", "is": "a molecule of C₅H₁₀O₂", "lengths_Å": {"H93–O104": 0.97}, "bonded_neighbours_Å": {"H93": "O104 0.97", "C102": "O103 1.20, O104 1.36, C99 1.52", "O103": "C102 1.20", "O104": "H93 0.97, C102 1.36"}, "bader_charges_e": {"H93": 0.59, "C102": 1.61, "O103": -1.23, "O104": -1.15}, "homo_lumo_gap_eV": {"r²SCAN+rVV10": 5.91, "HSE06-D3(BJ)": 7.02}}], "vibrations_at_its_top": {"method": "r²SCAN+rVV10, harmonic, with imaginary wavenumbers written as negative", "moving_atoms": "C5H12O5", "zero_point_energy_less_the_reactants_eV": -0.02, "wavenumbers_per_cm": [3753, 3113, 3113, 3106, 3097, 3086, 3085, 3024, 3015, 3012, 2165, 1692, 1615, 1523, 1506, 1491, 1489, 1479, 1473, 1465, 1438, 1393, 1379, 1373, 1253, 1241, 1220, 1195, 1061, 1047, 1041, 961, 948, 943, 939, 893, 834, 794, 788, 746, 653, 588, 572, 530, 499, 471, 408, 380, 367, 311, 301, 298, 280, 275, 268, 235, 208, 206, 165, 129, 113, 61, 59, 49, 27, -607]}, "positions_Å": {"the saddle": "Hf55 4.18 5.13 17.05; Hf82 1.78 6.83 15.40; O92 2.47 6.73 17.44; H93 2.03 6.36 18.34; C98 3.55 6.37 21.97; C99 3.16 4.98 21.45; C100 1.89 4.50 22.16; C101 4.30 4.00 21.66; C102 2.85 5.18 19.96; O103 3.66 4.68 19.11; O104 1.85 5.86 19.65; H105 2.73 7.08 21.86; H106 4.42 6.77 21.43; H107 3.82 6.30 23.03; H108 2.08 4.42 23.23; H109 1.07 5.20 22.00; H110 1.58 3.52 21.79; H111 5.21 4.34 21.16; H112 4.51 3.91 22.73; H113 4.06 3.01 21.27; O162 4.71 6.91 18.09; H163 3.45 7.17 17.80; H164 5.40 7.47 17.73", "the surface after the step": "Hf55 4.14 5.18 17.03; O70 5.44 6.37 15.88; O72 5.39 3.48 17.08; O80 3.18 5.30 15.22; Hf82 1.81 6.83 15.38; O92 2.70 6.76 17.28; O94 2.68 3.62 17.16; O162 4.78 5.75 18.81; H163 2.66 7.45 17.94; H164 4.69 6.53 19.35"}, "notes_on_the_results": {"doubts": ["The path's start lies 0.49 eV above the adsorbed complex. No path up to it was converged, so a higher saddle may lie there."]}}], "rates": {"about": "Rates are by transition-state theory, from each named method's energies on r²SCAN+rVV10's structures, with a value for each temperature. The spread is the range of the methods' logarithms. rev-vdW-DF2 and optB88-vdW are close kin, so their agreement shows little. Gases are ideal, with their translation, rigid rotation, symmetry number and spin. Calculated vibrations are r²SCAN+rVV10's harmonic ones, of the whole molecule and of the surface's light atoms that it engages. A small imaginary one counts as real, and any under 50 cm⁻¹ is raised to that. Every site is taken to cover 0.2 nm², to match the calculated one, to ignore its neighbours and to trap each molecule that strikes it while it's empty. Desorption follows from that by detailed balance. “At once” marks a constant over kT/h, about 10¹³ s⁻¹, where this theory fails and no spread is given. A reaction's rate is how fast an unreacted site is converted for good, if that were its only reaction. A layer's group that leaves as a molecule counts as lost only once it's in the gas. The rate includes the wait for a molecule, so it can't exceed the collisions, and methods that all reach that limit may still differ on the barrier. Tunnelling, other conformers and a weakly bound molecule's free gliding are left out, so the spread isn't the whole error. These are single steps on an ideal face, and not rates of growth.", "celsius": [150, 250, 350, 450], "gas_pressure_Pa": 10, "log10_collisions_with_a_site_per_second": [4.8, 4.7, 4.7, 4.7], "the_whole_molecule": {"vibrations": "calculated", "entropy_of_adsorption_J_per_mol_K_at_250_C_and_1_bar": -157, "desorption": {"log10_prefactor_per_second_at_250_C": 16.7, "arrhenius_activation_energy_eV_at_250_C": {"r²SCAN+rVV10": 0.88, "rev-vdW-DF2": 0.71, "optB88-vdW": 0.78, "HSE06-D3(BJ)": 0.76, "ωB97M-V": 0.84}, "log10_rate_constant_per_second": {"r²SCAN+rVV10": [6.3, 8.3, 9.6, 10.6], "rev-vdW-DF2": [8.2, 9.9, 11.0, 11.7], "optB88-vdW": [7.5, 9.3, 10.5, 11.3], "HSE06-D3(BJ)": [7.7, 9.4, 10.6, 11.4], "ωB97M-V": [6.7, 8.6, 9.9, 10.8], "spread": [1.9, 1.6, 1.4, 1.1]}}, "log10_share_of_sites_taken_if_it_did_not_react": {"r²SCAN+rVV10": [-1.5, -3.5, -4.9, -5.9], "rev-vdW-DF2": [-3.4, -5.1, -6.3, -7.1], "optB88-vdW": [-2.7, -4.5, -5.8, -6.6], "HSE06-D3(BJ)": [-2.9, -4.7, -5.9, -6.8], "ωB97M-V": [-1.9, -3.9, -5.2, -6.2], "spread": [1.9, 1.6, 1.4, 1.2]}}, "reactions": [{"equation": "C₅H₉O₂* + H₂O → tBuCOOH + OH*", "vibrations": "calculated", "over_its_transition_state_from_the_bound_molecule": {"log10_prefactor_per_second_at_250_C": 12.5, "arrhenius_activation_energy_eV_at_250_C": {"r²SCAN+rVV10": 0.99, "rev-vdW-DF2": 0.87, "optB88-vdW": 0.95, "HSE06-D3(BJ)": 0.97, "ωB97M-V": 1.22}, "log10_rate_constant_per_second": {"r²SCAN+rVV10": [0.8, 3.0, 4.5, 5.6], "rev-vdW-DF2": [2.1, 4.1, 5.5, 6.4], "optB88-vdW": [1.3, 3.4, 4.9, 5.9], "HSE06-D3(BJ)": [1.0, 3.2, 4.7, 5.8], "ωB97M-V": [-2.0, 0.8, 2.7, 4.0], "spread": [4.1, 3.3, 2.8, 2.4]}}, "log10_reverse_rate_constant_per_second": {"r²SCAN+rVV10": [10.1, 10.6, 10.9, 11.1], "rev-vdW-DF2": [10.6, 11.0, 11.2, 11.4], "optB88-vdW": [9.9, 10.4, 10.7, 11.0], "HSE06-D3(BJ)": [10.6, 10.9, 11.2, 11.4], "ωB97M-V": [8.0, 8.9, 9.5, 9.9], "spread": [2.6, 2.1, 1.7, 1.5]}, "desorption_of_its_by_product": {"log10_prefactor_per_second_at_250_C": 18.9, "arrhenius_activation_energy_eV_at_250_C": {"r²SCAN+rVV10": 0.95, "rev-vdW-DF2": 0.77, "optB88-vdW": 1.0, "HSE06-D3(BJ)": 0.78, "ωB97M-V": 0.95}, "log10_rate_constant_per_second": {"r²SCAN+rVV10": [7.5, 9.7, 11.2, 12.2], "rev-vdW-DF2": [9.7, 11.4, 12.6, "at once"], "optB88-vdW": [6.9, 9.2, 10.8, 11.9], "HSE06-D3(BJ)": [9.5, 11.3, 12.5, "at once"], "ωB97M-V": [7.6, 9.7, 11.2, 12.2], "spread": [2.8, 2.2, 1.8, null]}}, "log10_chance_that_a_colliding_molecule_reacts_before_it_leaves": {"r²SCAN+rVV10": [-8.1, -6.2, -5.3, -5.0], "rev-vdW-DF2": [-7.1, -5.9, -5.5, -5.3], "optB88-vdW": [-9.2, -7.1, -5.9, -5.4], "HSE06-D3(BJ)": [-7.8, -6.4, -5.9, -5.6], "ωB97M-V": [-9.3, -7.9, -7.3, -6.8], "spread": [2.2, 2.0, 2.0, 1.8]}, "log10_rate_per_site_per_second": {"r²SCAN+rVV10": [-3.3, -1.5, -0.6, -0.3], "rev-vdW-DF2": [-2.3, -1.1, -0.8, -0.6], "optB88-vdW": [-4.4, -2.3, -1.2, -0.8], "HSE06-D3(BJ)": [-3.0, -1.7, -1.2, -1.0], "ωB97M-V": [-4.5, -3.2, -2.6, -2.1], "spread": [2.2, 2.1, 2.0, 1.8]}}]}, "notes_on_the_results": {"doubts": ["The face has rearranged under the bound molecule, in that 1 of its Hf–O bonds parted. The binding includes that, and no barrier to it was searched for."]}, "run_times": ["r²SCAN+rVV10 relaxation, with the learned potential PET-MAD choosing the steps, 5 runs (147 to 164 atoms): 72 to 269 s each on 16 vCPUs (AMD EPYC, Intel Xeon).", "r²SCAN+rVV10 single point, with a search for lower electronic states, 8 runs (147 to 164 atoms): 120 to 439 s each on 16 vCPUs (AMD EPYC, Intel Xeon).", "r²SCAN+rVV10 relaxation of a molecule in the DFT code, with the learned potential PET-MAD choosing the steps, 2 runs (3 to 17 atoms): 14 to 63 s each on 8 vCPUs (AMD EPYC, Intel Xeon).", "r²SCAN+rVV10 single point of a molecule in the DFT code, with a search for lower electronic states, 2 runs (3 to 17 atoms): 15 to 38 s each on 8 vCPUs (AMD EPYC).", "search for the step's paths with the learned potential PET-MAD and D3(BJ) (164 atoms): 11,672 s on 32 vCPUs (AMD EPYC).", "r²SCAN+rVV10 search for saddles and their ends in the DFT code, with the learned potential PET-MAD choosing the steps (164 atoms): 677 s on 16 vCPUs (Intel Xeon).", "anneals by molecular dynamics, and relaxations with a learned potential, and not DFT (147 atoms): 70 s on one shared H100.", "rev-vdW-DF2 single point of a molecule in the DFT code, with a search for lower electronic states, 2 runs (3 to 17 atoms): 9 to 44 s each on 8 vCPUs (AMD EPYC).", "optB88-vdW single point of a molecule in the DFT code, with a search for lower electronic states, 2 runs (3 to 17 atoms): 16 to 44 s each on 8 vCPUs (AMD EPYC).", "HSE06-D3(BJ) single point of a molecule in the DFT code, with a search for lower electronic states, 2 runs (3 to 17 atoms): 10 to 53 s each on 8 vCPUs (AMD EPYC).", "ωB97M-V single point of a molecule in the DFT code, with a search for lower electronic states, 2 runs (3 to 17 atoms): 44 to 115 s each on 8 vCPUs (AMD EPYC).", "rev-vdW-DF2 single point, with a search for lower electronic states (161 atoms): 130 s on 16 vCPUs (Intel Xeon).", "optB88-vdW single point, with a search for lower electronic states (161 atoms): 58 s on 16 vCPUs (AMD EPYC).", "HSE06-D3(BJ) single point, with a search for lower electronic states (161 atoms): 983 s on 16 vCPUs (Intel Xeon).", "ωB97M-V single point, with a search for lower electronic states (161 atoms): 1,860 s on 16 vCPUs (Intel Xeon).", "rev-vdW-DF2 single points on 4 structures in the DFT code, with a search for lower electronic states (164 atoms): 359 s on 16 vCPUs (AMD EPYC).", "optB88-vdW single points on 4 structures in the DFT code, with a search for lower electronic states (164 atoms): 669 s on 16 vCPUs (Intel Xeon).", "HSE06-D3(BJ) single points on 4 structures in the DFT code, with a search for lower electronic states (164 atoms): 4,141 s on 16 vCPUs (Intel Xeon).", "ωB97M-V single points on 4 structures in the DFT code, with a search for lower electronic states (164 atoms): 12,649 s on 16 vCPUs (Intel Xeon).", "r²SCAN+rVV10 force constants by finite differences in the DFT code, 11 runs (147 to 164 atoms): 268 to 2,711 s each on 16 vCPUs (AMD EPYC, Intel Xeon).", "r²SCAN+rVV10 force constants by finite differences in the DFT code, 2 runs (3 to 17 atoms): 57 to 1,834 s each on 8 vCPUs (AMD EPYC, Intel Xeon)."]}